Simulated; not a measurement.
{"formula": "YMn7O12", "space_group": "Im-3", "property": "magnetic ground state among collinear orders", "method": {"name": "r²SCAN+U (U = 1.7 eV on Mn)", "program": "dft", "known_error": "On oxides and halides with a U in our tests, it told rightly whether a magnet has a net moment or is an antiferromagnet in 158 of 184, missed measured ordered moments by 0.3 μB on average, and gave an order to 10 of 11 that really have none. Its competing phases and elements may have used one too. Put on one zero, their energies agreed within 0.13 meV per atom in nine of ten, but about one magnetic run in fifty ended in another state."}, "notes": ["The moments are spins alone, and a site's is that within a sphere whose radius is about 0.4 of its atom's shortest bond.", "A label such as Mn1 counts that element's sites, in the structure's order.", "The polarisation is averaged over about 0.1 eV."], "caution": "Some of these results are doubtful; see the notes after them.", "values": {"magnetic_order": "ferromagnetic", "kind_of_order_is_decided_in_this_method": false, "net_moment_μB_per_formula_unit": 28.0, "magnetisation_T": 1.59, "site_moments_μB": {"Mn1": 3.51, "Mn2": 3.48}, "spin_polarisation_at_fermi_level_percent": 100, "whole_band_gap_of_the_insulating_spin_eV": 4.15, "list_of_orders": [{"order": "parallel spins", "energy_meV_per_magnetic_atom": 0}, {"order": "spins opposed in 1/3 of the Mn1–Mn2 pairs at 3.22 Å and none of the Mn2–Mn2 pairs at 3.72 Å", "energy_meV_per_magnetic_atom": 22}, {"order": "spins opposed in 1/4 of the Mn1–Mn2 pairs at 3.22 Å and 1/3 of the Mn2–Mn2 pairs at 3.72 Å", "energy_meV_per_magnetic_atom": 58}, {"order": "spins opposed in all of the Mn1–Mn2 pairs at 3.22 Å and none of the Mn2–Mn2 pairs at 3.72 Å", "energy_meV_per_magnetic_atom": 83}]}, "structure": {"cell": {"a": 7.433}, "sites": [["Y", "2a", 0, 0, 0], ["Mn", "6b", 0, 0.5, 0.5], ["Mn", "8c", 0.25, 0.25, 0.25], ["O", "24g", 0, 0.1734, 0.3047]], "relaxed_in": "r²SCAN+U (U = 1.7 eV on Mn)", "starting_structure": "a calculated one from the Open Quantum Materials Database"}, "ground_state": {"method": "r²SCAN+U", "program": "dft", "energy_above_hull_meV_per_atom": 48}, "notes_on_the_results": {"notes": ["By their coarse meshes of k-points, the list's energies can be several meV off.", "This is the lowest state found from nine collinear starts. The list's distances and energies, per Mn, are from rougher runs with fewer k-points, on the structure relaxed from parallel spins. The list leaves out further states, from +92 up.", "The Mn ions lie on a symmetry axis and, by a rough count from the net moment, may have their d level partly filled, and no run started from a Jahn–Teller distortion that alternates from ion to ion. So r²SCAN+U could have missed a gap that needs such a distortion, or an order of the orbitals or charges.", "The electrons with a U may settle in several states, and this is the lowest that a search found in this cell.", "It is a half-metal, with its gap in the minority spin.", "The crystal comes out as a metal with its U, which suits insulators: a U favours moments, and an order of charges or orbitals that would open a gap can be missed."]}}